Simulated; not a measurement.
{"formula": "C8H24Br3N4O4Pd", "space_group": "C2", "property": "orbital make-up of the electronic states", "method": {"name": "r²SCAN+rVV10, with Löwdin's projections of the states", "program": "our DFT code", "known_error": "In our tests on 61 crystals, our DFT code and VASP agreed within 0.05 eV on a centre and 1 point on a share nine times in ten, but another choice of orbitals often changes a share by 10 to 60% of itself, and typically moves a centre by 0.1 eV, or by 0.3 for an early metal's d and 0.7 for a metal's p."}, "notes": ["Our DFT code projects the states on free atoms' orbitals, made orthogonal by Löwdin's method, and our own script averages over energy, so counts and shares are approximate.", "A shell's centre is the mean energy of the middle 80% of its filled states, over all its element's atoms, and its marks are the means around their 10% and 90% points. Its count includes its share of the bonds, so a formally empty shell has one too.", "What a shell has below the lowest energy that is counted, as in the 2s bands of N, O and F, is left out, so its count can be short.", "Energies are from the Fermi level, and states are counted down to −12 eV. A shell may have gaps between its marks, so its centre is a mean and needn't be a level. Weight in a distant band can pull a mark far out, and the centre too.", "Densities of states are of both spins, and are converged to about 5%, except beside narrow peaks and in dips. Those at the Fermi level are averaged over about 0.1 eV, so beside a steep edge they take in its tail.", "The rest of the states lies in shells that aren't named, such as most elements' outer s, or in no orbital, as between the atoms. Most metals' empty p shells aren't projected on, so their neighbours' counts and shares take in part of that weight.", "These states are calculated without spin–orbit coupling, which would split Br 4p."], "values": {"filled_shells": {"N 2p": {"electrons_per_atom": 3.9, "centre_eV": -7.09, "lower_mark_eV": -9.6, "upper_mark_eV": -3.5}, "H 1s": {"electrons_per_atom": 0.5, "centre_eV": -6.44, "lower_mark_eV": -10.0, "upper_mark_eV": -2.9}, "Pd 4d": {"electrons_per_atom": 8.5, "centre_eV": -4.04, "lower_mark_eV": -7.2, "upper_mark_eV": -2.2}, "C 2p": {"electrons_per_atom": 2.7, "centre_eV": -6.11, "lower_mark_eV": -9.2, "upper_mark_eV": -2.9}, "O 2p": {"electrons_per_atom": 4.7, "centre_eV": -4.28, "lower_mark_eV": -8.6, "upper_mark_eV": -1.6}, "Br 4p": {"electrons_per_atom": 5.6, "centre_eV": -2.14, "lower_mark_eV": -4.1, "upper_mark_eV": -1.3}}, "states_at_the_fermi_level_per_eV_per_atom": 0.009, "mean_states_per_eV_per_atom_in_ranges_from_the_fermi_level": {"−1.5 to 0 eV": 0.082, "−0.3 to 0 eV": 0.01, "0 to 0.3 eV": 0.01, "0 to 1.5 eV": 0.015}, "shares_at_the_fermi_level_percent": {"Pd 4d": 40, "Br 4p": 37, "N 2p": 12, "C 2p": 1, "H 1s": 1, "the rest": 9}, "states_at_the_fermi_level_per_eV_per_atom_of_its_element": {"N 2p": 0.013, "H 1s": 0.0, "Pd 4d": 0.16, "C 2p": 0.001, "O 2p": 0.0, "Br 4p": 0.05}}, "structure": {"cell": {"a": 21.85, "b": 5.157, "c": 7.386, "beta": 99.66}, "sites": [["N", "4c", 0.0707, 0, 0.8475], ["N", "4c", 0.0726, 0.9992, 0.2176], ["H", "4c", 0.0635, 0.1341, 0.7432], ["H", "4c", 0.0658, 0.8671, 0.3164], ["H", "4c", 0.072, 0.8204, 0.7883], ["H", "4c", 0.0753, 0.1796, 0.2776], ["H", "4c", 0.1322, 0.7213, 0.1374], ["H", "4c", 0.1346, 0.2689, 0.9819], ["H", "4c", 0.1626, 0.624, 0.7593], ["H", "4c", 0.1801, 0.041, 0.7361], ["H", "4c", 0.1842, 0.9212, 0.427], ["H", "4c", 0.1703, 0.3497, 0.392], ["H", "4c", 0.2287, 0.0317, 0.9529], ["H", "4c", 0.2296, 0.9294, 0.2508], ["Pd", "2a", 0, 1.0001, 0], ["C", "4c", 0.1315, 0.0581, 0.9665], ["C", "4c", 0.1318, 0.9322, 0.153], ["C", "4c", 0.1849, 0.9613, 0.8754], ["C", "4c", 0.1882, 1.0097, 0.2945], ["O", "4c", 0.1869, 0.6865, 0.8739], ["O", "4c", 0.1966, 0.2817, 0.3091], ["Br", "2a", 0, 0.4999, 0], ["Br", "4c", 0.0877, 0.4935, 0.5325]], "relaxed_in": "r²SCAN+rVV10", "starting_structure": "a measured one from the Crystallography Open Database"}, "ground_state": {"method": "r²SCAN+rVV10", "program": "our DFT code", "energy_above_hull_meV_per_atom": 160, "magnetic_order": "none"}, "notes_on_the_results": {"notes": ["Within 1.5 eV of the Fermi level the density of states, per eV and atom and averaged over about 0.1 eV, is highest (0.42) at −1.35 eV. It stays above half of that from −2.38 to −1.23 eV, which reaches beyond those 1.5 eV. Within 1.5 eV of the Fermi level it is lowest (0.009) at the Fermi level.", "The remaining notes are on the crystal's structure and ground state.", "The ground state's Fermi level lies about 1.7 eV below a gap of about 2.5 eV, with 3 holes between them for every 44 atoms."]}, "run_times": {"this_property": ["Our DFT code, r²SCAN+rVV10 single point with density of states (44 atoms, 245 k-points, 1,521-point k-mesh for the density of states): 5.0 min on 16 vCPUs (AMD EPYC)."]}}